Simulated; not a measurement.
{"formula": "CuRuF6", "space_group": "P-1", "property": "electric field gradients and quadrupole couplings", "method": {"name": "r²SCAN+U (U = 3 eV on Cu)", "program": "dft", "known_error": "In our tests on 74 crystals, none a known magnet or with a U, 83 quadrupole couplings lay typically 10% from the measured ones, but small ones can be far off, and in four salts with nearly degenerate d orbitals Fe's Mössbauer splittings were mostly 1.6 to 3 times too large."}, "notes": ["The gradients are for atoms at rest. Vzz is the tensor's principal value of largest size. A coupling is the size of eQVzz/h, for the isotope's tabulated quadrupole moment Q (Stone, IAEA, INDC(NDS)-0833, 2021). A site's number counts its element's sites in the structure's order.", "The gradients are those of the magnetic state, whose order, uneven filling of the orbitals or slight distortion can give a site a gradient or an asymmetry that the structure's symmetry forbids. Where it makes a site's atoms differ, the largest is given. An NQR line leaves out the hyperfine field of that order, which would split it.", "The remaining notes are on the crystal's structure and ground state.", "r²SCAN+U can choose the wrong magnetic order, or give one to a crystal that really has none.", "Where Cu is beyond divalent, the gap and the moments can be false: r²SCAN with a U gave both to LaCuO₃, whose films are paramagnetic metals (Wang et al., arXiv:2504.07369, 2025).", "With a U, an order of the d orbitals can distort a crystal far more than it really does."], "caution": "The crystal's structure or ground state is in some doubt; see the notes after the results.", "values": {"sites": {"Cu": {"Vzz_1e21_V_per_m2": -23.4, "asymmetry": 0.18, "Vzz_axis": "at 88° to its shortest bond (to F)", "isotope": "63Cu", "quadrupole_coupling_size_MHz": 124, "highest_NQR_line_MHz": 62.5}, "Ru": {"Vzz_1e21_V_per_m2": 15.0, "asymmetry": 0.24, "isotope": "101Ru", "quadrupole_coupling_size_MHz": 166, "highest_NQR_line_MHz": 49.3}, "F1": {"Vzz_1e21_V_per_m2": 16.1, "asymmetry": 0.24}, "F2": {"Vzz_1e21_V_per_m2": 16.2, "asymmetry": 0.42}, "F3": {"Vzz_1e21_V_per_m2": 13.3, "asymmetry": 0.16}}}, "structure": {"cell": {"a": 4.896, "b": 4.971, "c": 5.287, "alpha": 115.68, "beta": 90.03, "gamma": 117.79}, "sites": [["Cu", "1a", 0, 0, 0], ["Ru", "1f", 0.5, 0, 0.5], ["F", "2i", 0.11, 0.8693, 0.2597], ["F", "2i", 0.2592, 0.8622, 0.7604], ["F", "2i", 0.4145, 0.5458, 0.2679]], "relaxed_in": "r²SCAN+U (U = 3 eV on Cu)", "starting_structure": "a calculated one from the Open Quantum Materials Database"}, "ground_state": {"method": "r²SCAN+U", "program": "dft", "energy_above_hull_meV_per_atom": 0, "magnetic_order": "ferromagnetic", "kind_of_order_is_decided_in_this_method": false}, "notes_on_the_results": {"notes": ["By Löwdin's projections, Cu's d orbitals hold 9.16 electrons, and dxy + dx²−y² − (dxz + dyz)/2 − dz² is −0.74, with z along the axis of Vzz. These counts move charge from anions to cations, so they compare only between sites with like neighbours, and to about 0.03 electron. A positive imbalance makes Vzz more positive, but uneven p orbitals, which aren't counted, often outweigh it.", "The remaining notes are on the crystal's structure and ground state.", "The crystal's relaxation began in space group R-3 with 8 atoms in the primitive cell, and didn't keep that symmetry.", "The magnetic order is undecided, since the lowest states are too close to rank with confidence.", "The gap depends on the order: in r²SCAN+U and on the same k-points, another state, with opposed spins and no net moment, has a gap that is 0.24 eV wider.", "The electrons with a U may settle in several states, and this is the lowest that a search found in this cell.", "The crystal has moments on Ru, which has no U, and in our tests on such compounds the gap in r²SCAN+U was typically a third of HSE06's.", "The ground state leaves out spin–orbit coupling, which is strong on Ru, and can change or remove the moments, and with them the order and any gap."]}, "run_times": {"this_property": ["r²SCAN+U single point with electric field gradients (8 atoms, 384 k-points, spin-polarised): 26 s on 16 vCPUs (AMD EPYC).", "r²SCAN+U single point (8 atoms, 384 k-points, spin-polarised): 31 s on 16 vCPUs (AMD EPYC).", "Together these used 15 vCPU-minutes."]}}